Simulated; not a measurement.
{"formula": "Y2Si(PO4)2(P2O7)", "space_group": "P2_12_12", "property": "Seebeck coefficient against doping and temperature", "of": {"carriers": "electrons"}, "method": {"name": "Boltzmann equation at a constant relaxation time, on r²SCAN's bands with spin–orbit coupling", "program": "The DFT code and BoltzTraP2 26.3.1", "known_error": "In our only tests with gaps over 1 eV in r²SCAN, on three oxides and TiCoSb, whose gaps reach 2.2 eV, it fell short of all 14 measured coefficients, typically by a third. Our checks add no k-points between the lines that a note describes, so a value can occasionally be off by several times what they show, above all where many bands cross near an edge, as in a supercell."}, "notes": ["Each mass is that of one parabolic band with as many electrons and the same conductivity or Seebeck coefficient.", "The values without an axis are for grains of all orientations side by side.", "While one sign of carrier conducts, the coefficient depends on how the relaxation time changes with energy, and not on its length. The second set of values has scattering in proportion to the density of states, which in doped crystals missed measurements by more, nearly always falling short, and sometimes had the wrong sign.", "The highest power factor is sought among the dopings of 10¹⁷ to 10²¹ per cm³ that give the coefficient the carriers' own sign, and leave the Fermi level within 0.5 eV of the gap.", "Doping only moves the Fermi level in the static crystal's bands, which is crude at 10²¹ per cm³. Phonon drag and polarons are left out, and whether the crystal can be so doped or so heated isn't calculated.", "The remaining notes are on the crystal's structure and ground state.", "The gap in r²SCAN is typically 20 to 30% too narrow, by our tests."], "structure": {"cell": {"a": 7.008, "b": 16.356, "c": 5.461}, "sites": [["Y", "4c", 0.0938, 0.2837, 0.1324], ["Si", "2a", 0, 0, 0.5374], ["P", "4c", 0.088, 0.1692, 0.686], ["P", "4c", 0.1349, 0.4273, 0.6507], ["O", "2b", 0, 0.5, 0.5707], ["O", "4c", 0.0717, 0.0726, 0.7176], ["O", "4c", 0.0773, 0.7922, 0.8308], ["O", "4c", 0.0871, 0.1856, 0.4153], ["O", "4c", 0.093, 0.3981, 0.9033], ["O", "4c", 0.1226, 0.3656, 0.4512], ["O", "4c", 0.1645, 0.97, 0.3504], ["O", "4c", 0.2354, 0.6986, 0.1749]], "relaxed_in": "r²SCAN", "starting_structure": "a calculated one from the Materials Project"}, "values": {"net_doping_per_cm3": [1e+18, 1e+19, 1e+20, 1e+21], "seebeck_coefficient_microvolt_per_K": {"300 K": [-418, -226, -76, null], "600 K": [-508, -312, -135, null], "900 K": [-560, -363, -177, -36]}, "seebeck_coefficient_with_scattering_by_density_of_states_microvolt_per_K": {"300 K": [-373, -184, -50, null], "600 K": [-460, -266, -97, null], "900 K": [-511, -315, -132, 8]}, "seebeck_coefficient_by_axis_microvolt_per_K": {"a": {"300 K": [-418, -226, -75, null], "600 K": [-508, -312, -135, null], "900 K": [-561, -364, -177, -39]}, "b": {"300 K": [-418, -226, -77, null], "600 K": [-509, -313, -136, null], "900 K": [-561, -364, -177, null]}, "c": {"300 K": [-418, -226, -75, null], "600 K": [-507, -311, -134, null], "900 K": [-559, -362, -175, -33]}}, "conductivity_over_relaxation_time_1e18_per_ohm_m_s": {"300 K": [0.05, 0.5, 4.8, null], "600 K": [0.049, 0.48, 4.7, null], "900 K": [0.047, 0.47, 4.5, 28]}, "conductivity_over_relaxation_time_by_axis_1e18_per_ohm_m_s": {"a": {"300 K": [0.049, 0.49, 4.8, null], "600 K": [0.048, 0.48, 4.7, null], "900 K": [0.046, 0.46, 4.5, 28]}, "b": {"300 K": [0.052, 0.52, 5.0, null], "600 K": [0.051, 0.51, 5.0, null], "900 K": [0.049, 0.49, 4.8, null]}, "c": {"300 K": [0.048, 0.48, 4.6, null], "600 K": [0.047, 0.47, 4.5, null], "900 K": [0.045, 0.45, 4.3, 26]}}, "fermi_level_above_the_conduction_band_bottom_eV": {"300 K": [-0.06, 0.01, 0.13, null], "600 K": [-0.18, -0.05, 0.12, null], "900 K": [-0.31, -0.13, 0.09, 0.49]}, "conductivity_mass_in_electron_masses": {"300 K": [0.56, 0.57, 0.59, null], "600 K": [0.58, 0.58, 0.6, null], "900 K": [0.6, 0.6, 0.62, 1.0]}, "seebeck_mass_in_electron_masses": {"300 K": [0.55, 0.56, 0.56, null], "600 K": [0.56, 0.56, 0.57, null], "900 K": [0.56, 0.56, 0.56, 0.4]}, "highest_power_factor_over_relaxation_time_1e10_W_per_m_K2_s": {"300 K": 3.1, "600 K": 8.6, "900 K": 14}, "doping_at_that_power_factor_per_cm3": {"300 K": 4e+19, "600 K": 1e+20, "900 K": 1e+20}, "seebeck_coefficient_at_that_power_factor_microvolt_per_K": {"300 K": -131, "600 K": -132, "900 K": -149}, "gap_of_these_bands_eV": 6.42}, "ground_state": {"method": "r²SCAN", "program": "dft", "energy_above_hull_meV_per_atom": 11, "magnetic_order": "none"}, "notes_on_the_results": {"notes": ["The bands have a gap of 6.42 eV, against a gap of 6.42 eV without spin–orbit coupling.", "The sums count the calculated bands' states within 1.2 eV of the band edges, with BoltzTraP2's limit on the Fermi function's argument (fd._FD_XMAX) set to 60. For the second set, our script finds the mean squared velocity at each energy in bins of 0.005 meV, on up to eight randomly shifted k-meshes.", "BoltzTraP2 interpolated the bands from 341 k-points that symmetry leaves distinct, and misses further points near the edges by about 1 meV. The crystal's lattice planes lie up to 16.4 Å apart, so each k-point near a band edge was put on a line of 16 across the zone, at right angles to those planes. As a check, the sums were repeated with lines of half as many, and with a Fourier series that is smoother from one line to the next, each time with other random shifts. That changes the given tables of Seebeck coefficients and conductivities by 5% or less, with a coefficient's size taken as at least 86 μV/K and at most 500. Any that it changes by over 5%, or doesn't give, is null, as is an axis's coefficient wherever its conductivity is. So is any mass or power factor that rests on one, or itself changes by over 10%, or whose best doping isn't settled.", "A Seebeck coefficient is also null where the Fermi level would lie over 0.5 eV beyond the gap, which wasn't calculated."]}, "run_times": {"this_property": ["r²SCAN+SOC single point with band energies, 4 runs (44 atoms, 18 k-points): from 40 s (bands at 4 k-points) to 3.4 min (bands at 72 k-points) on 16 vCPUs (AMD EPYC), summing to 7.1 min.", "r²SCAN+SOC single point with band energies, 2 runs (44 atoms, 18 k-points, bands at 125 k-points): 4.4 to 12 min each on 16 vCPUs (Intel Xeon).", "BoltzTraP2, band interpolation and Boltzmann transport, 3 runs (44 atoms, 64 bands): from 75 s (341 irreducible k-points) to 92 s (195 irreducible k-points) on 4 vCPUs (AMD EPYC), summing to 4.1 min.", "Together these used 6.6 vCPU-hours."]}}